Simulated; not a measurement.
{"formula": "CaRh2", "space_group": "P6_3/mmc", "property": "relaxed structure and formation energy", "method": {"name": "r²SCAN", "program": "dft", "known_error": "On alloys and other crystals with few anions or none in our tests, it missed measured formation enthalpies by 0.05 eV per atom and volumes by 1.5% on average. Its competing phases and elements may have used any of our builds. Put on one zero, their energies agreed within 0.13 meV per atom in nine of ten, but about one magnetic run in fifty ended in another state."}, "notes": ["A learned potential took the relaxation's first steps, and DFT finished it. No distortion of lower symmetry was looked for, except any that an order of spins or orbitals brings, so the crystal may be unstable against one.", "The hull is built from a list of measured and predicted phases of these elements, in the same method. Most of those were relaxed by a learned potential and then loosely by DFT, which in a few left the potential's cell as it was.", "In our tests the cohesive energies of 22 transition metals missed by 0.4 eV per atom on average, and a compound carries its elements' errors in proportion.", "The states at the Fermi level are averaged over about 0.1 eV.", "A label such as Rh1 counts that element's sites, in the structure's order.", "The formation energy is relative to fcc Ca and fcc Rh."], "values": {"formation_energy_eV_per_atom": -0.448, "energy_above_hull_meV_per_atom": 0, "cohesive_energy_eV_per_atom": 4.77, "band_gap_eV": 0.0, "states_at_fermi_level_per_eV_per_atom": 0.62, "unenhanced_sommerfeld_coefficient_mJ_per_K2_per_mol_of_atoms": 1.46, "density_g_per_cm3": 7.75, "volume_Å3_per_atom": 17.55, "magnetic_order": "none", "dimensions_of_bonding": 3, "is_polar": false, "nearest_neighbours_Å": {"Rh–Rh": 2.6, "Ca–Rh": 3.08}, "neighbours": {"Ca": "12 Rh (6 at 3.08, 3 at 3.11 and 3 at 3.15 Å) and 4 Ca (1 at 3.16 and 3 at 3.27 Å)", "Rh1": "6 Rh at 2.67 Å and 6 Ca at 3.11 Å [icosahedron]", "Rh2": "6 Rh (2 at 2.60, 2 at 2.67 and 2 at 2.69 Å) and 6 Ca (4 at 3.08 and 2 at 3.15 Å) [icosahedron]"}, "lowest_mixture_of_other_formulas": [{"formula": "CaRh3", "space_group": "R-3m", "share_of_atoms": 0.667, "formation_energy_eV_per_atom": -0.284, "structure_is_from": "Alexandria"}, {"formula": "CaRh", "space_group": "Cmcm", "share_of_atoms": 0.333, "formation_energy_eV_per_atom": -0.348, "structure_is_from": "Alexandria"}], "energy_above_that_mixture_meV_per_atom": -142}, "measured": ["Measured on CaRh2 (C15, Fd-3m): band gap 0 eV (a metal, no gap).", "Measured on CaRh2 (Fd-3m): band gap 0 eV (a metal, no gap)."], "structure": {"cell": {"a": 5.286, "c": 8.705}, "sites": [["Ca", "4f", "1/3", "2/3", 0.0682], ["Rh", "2a", 0, 0, 0], ["Rh", "6h", 0.8306, 0.6612, 0.25]], "relaxed_in": "r²SCAN", "before_relaxation": {"source": "a guess, made by putting other elements into another crystal's structure, and relaxing or resizing it with learned potentials", "space_group": "P6_3/mmc", "cell": {"a": 5.294, "c": 8.706}, "sites": [["Ca", "4f", "1/3", "2/3", 0.0666], ["Rh", "2a", 0, 0, 0], ["Rh", "6h", 0.8307, 0.6614, 0.25]]}}, "notes_on_the_results": {"notes": ["Another structure of this formula, one from the Materials Project in space group Fd-3m, lies 5 meV per atom above the crystal, which counts as a tie, and has nearly the same volume.", "The relaxed crystal is itself among the listed phases, one built by analogy with a form of Ca₂RhAl₃.", "No lower state came from starting with parallel or opposed spins."]}, "run_times": {"relaxation_and_ground_state": ["The learned potential PET-MAD, first guess at the structure, which DFT may not use (12 atoms): 15 s on 4 vCPUs (AMD EPYC).", "r²SCAN single point, 10 runs (12 atoms): from 9 s (196 k-points, light settings) to 33 s (196 k-points, spin-polarised, light settings) on 4 vCPUs (AMD EPYC), summing to 2.5 min.", "r²SCAN single point, 3 runs (spin-polarised, light settings): from 13 s (24 atoms, 96 k-points) to 21 s (12 atoms, 196 k-points) on 16 vCPUs (AMD EPYC), summing to 52 s.", "r²SCAN relaxation (12 atoms, 245 k-points, 4 steps): 9 s on 16 vCPUs (AMD EPYC).", "r²SCAN single point with band energies (12 atoms, 320 k-points, bands at 112 k-points): 12 s on 16 vCPUs (AMD EPYC).", "Together these used 30 vCPU-minutes."]}}